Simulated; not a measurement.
{"formula": "Hf3Ni6P5", "space_group": "Pmmn", "property": "plasma frequency and Fermi velocity", "method": {"name": "r²SCAN", "program": "The DFT code and BoltzTraP2 26.3.1", "known_error": "In our tests on 28 metals, its plasma frequencies missed the measured ones by 13% in the median and were mostly too high, most of all in the magnets Fe and FeSn, at 1.7 and 2.6 times the measured."}, "notes": ["BoltzTraP2 interpolated the bands from 1820 irreducible k-points. The sums over the Fermi surface are at 300 K, without spin–orbit coupling. The plasma frequency is Drude's, unscreened. All electrons are taken to have one mean free path λ, which isn't calculated. Correlations that make electrons heavier are left out."], "structure": {"origin_choice": 2, "cell": {"a": 3.573, "b": 11.16, "c": 9.092}, "sites": [["Hf", "2a", 0.25, 0.25, 0.2372], ["Hf", "4e", 0.25, 0.5951, 0.2568], ["Ni", "2b", 0.25, 0.75, 0.0234], ["Ni", "2b", 0.25, 0.75, 0.5218], ["Ni", "4e", 0.25, 0.082, 0.4947], ["Ni", "4e", 0.25, 0.5636, 0.8937], ["P", "2a", 0.25, 0.25, 0.6372], ["P", "4e", 0.25, 0.1271, 0.9697], ["P", "4e", 0.25, 0.58, 0.6535]], "relaxed_in": "r²SCAN", "starting_structure": "a calculated one from the Alexandria database"}, "values": {"plasma_frequency_eV": 2.76, "rms_fermi_velocity_1e5_m_per_s": 3.14, "resistivity_times_mean_free_path_1e-16_ohm_m2": 21.8, "lowest_plasma_frequency_eV": 2.22, "highest_plasma_frequency_eV": 3.54, "resistivity_times_mean_free_path_along_best_axis_1e-16_ohm_m2": 13.9, "resistivity_times_mean_free_path_along_worst_axis_1e-16_ohm_m2": 30.9}, "ground_state": {"method": "r²SCAN", "program": "dft", "energy_above_hull_meV_per_atom": 38, "magnetic_order": "none"}, "notes_on_the_results": {"notes": ["The plasma frequency is 3.54 eV along a, 2.30 along c and 2.22 along b, with a root mean square of 2.76. On their own k-mesh, these sums have 0.38 states per eV and atom at the Fermi level.", "The resistivity times λ is 13.9 × 10⁻¹⁶ Ω m² along a, 29.9 along b and 30.9 along c, with a harmonic mean of 21.8."]}, "run_times": {"this_property": ["r²SCAN single point with band energies, 13 runs (28 atoms, 144 k-points): from 43 s (bands at 50 k-points) to 4.5 min (bands at 360 k-points) on 16 vCPUs, summing to 30 min.", "BoltzTraP2, band interpolation and Boltzmann transport, 5 runs (28 atoms, 12 bands): from 2 s (50 irreducible k-points) to 20 s (1,820 irreducible k-points) on 4 vCPUs (AMD EPYC), summing to 35 s.", "Together these used 8.1 vCPU-hours."]}}